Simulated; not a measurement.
{"formula": "GaV2O5", "space_group": "P-1", "property": "a calculation that gave no result", "of": {"calculation": "an absorption spectrum", "settings": {"gap": "HSE06", "wavelength": 589, "thickness": 500}}, "method": {"name": "an absorption spectrum, for the crystal as relaxed in r²SCAN+U (U = 1 eV on V)", "program": "dft"}, "notes": ["The remaining notes are on the crystal's structure and ground state.", "In our tests on oxides, the gap in r²SCAN with a U missed measured ones by 0.5 eV on average, and was about as often too wide as too narrow.", "r²SCAN+U can choose the wrong magnetic order, or give one to a crystal that really has none."], "structure": {"cell": {"a": 6.036, "b": 8.994, "c": 9.776, "alpha": 95.12, "beta": 107.92, "gamma": 99.58}, "sites": [["Ga", "2i", 0.0603, 0.6882, 0.2778], ["Ga", "2i", 0.21, 0.6188, 0.613], ["Ga", "2i", 0.4363, 0.3094, 0.7227], ["V", "1a", 0, 0, 0], ["V", "1d", 0.5, 0, 0], ["V", "2i", 0.0665, 0.9663, 0.65], ["V", "2i", 0.1379, 0.6469, 0.9495], ["V", "2i", 0.2958, 0.3794, 0.3858], ["V", "2i", 0.3645, 0.3533, 0.052], ["V", "2i", 0.4305, 0.0258, 0.3465], ["O", "2i", 0.0012, 0.2378, 0.3883], ["O", "2i", 0.0596, 0.4005, 0.9184], ["O", "2i", 0.0818, 0.5415, 0.3992], ["O", "2i", 0.1081, 0.0226, 0.2137], ["O", "2i", 0.1466, 0.198, 0.6972], ["O", "2i", 0.1817, 0.3778, 0.1805], ["O", "2i", 0.2069, 0.8454, 0.9918], ["O", "2i", 0.238, 0.001, 0.4999], ["O", "2i", 0.294, 0.1545, 0.012], ["O", "2i", 0.3153, 0.6255, 0.8201], ["O", "2i", 0.3519, 0.7991, 0.3048], ["O", "2i", 0.3833, 0.9784, 0.7869], ["O", "2i", 0.4081, 0.4565, 0.6017], ["O", "2i", 0.4419, 0.6001, 0.0818], ["O", "2i", 0.4895, 0.7538, 0.6079]], "relaxed_in": "r²SCAN+U (U = 1 eV on V)", "starting_structure": "a calculated one from the Materials Project"}, "ground_state": {"method": "r²SCAN+U", "program": "dft", "energy_above_hull_meV_per_atom": 1, "magnetic_order": "antiferromagnetic"}, "notes_on_the_results": {"notes": ["It was stopped before it finished."]}, "run_times": {"this_calculation": ["HSE06 single point (96 atoms, 6 k-points, spin-polarised): 2.9 min on 32 vCPUs (AMD EPYC).", "r²SCAN+U single point with independent-particle optics (96 atoms, 96 k-points, 1 k-point for the optics, 226 empty bands, spin-polarised): 26 min on 32 vCPUs (Intel Xeon).", "r²SCAN+U single point with independent-particle optics, out of memory (96 atoms, 96 k-points, 355 empty bands, spin-polarised): 50 s on 16 vCPUs (AMD EPYC).", "Together these used 16 vCPU-hours."]}}